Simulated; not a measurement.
{"formula": "Bi3Se4Br", "space_group": "C2/m", "property": "band gap", "method": {"name": "HSE06, without phonons or spin–orbit coupling, but for the values that name the coupling", "program": "dft", "known_error": "In our tests on 56 compounds of Tl, Pb or Bi, HSE06 without spin–orbit coupling missed the measured gap by 0.5 eV on average, and was usually too wide."}, "notes": ["HSE06's band edges were sought on its k-mesh, at points where the ground state's bands lie at or near their edges, and where its own levels pointed to a narrower gap. So a place that symmetry doesn't fix is usually taken from those bands, and is only rough.", "The change that spin–orbit coupling makes to the gap is from HSE06 made self-consistent with it.", "In our tests on 16 gaps under 4 eV, HSE06 with the coupling was 0.2 eV narrower than measured on average, and it can be 1 eV narrower in an ionic crystal.", "Coordinates of k are in the reciprocal axes of the conventional cell."], "values": {"band_gap_eV": 1.57, "gap_type": "indirect", "valence_top_at": "near k = (0.5, 0, 0.11)", "conduction_bottom_at": "near k = (0.33, 0, 0)", "least_direct_gap_eV": 1.6, "least_direct_gap_at": "near k = (0.42, 0, 0.02)", "band_gap_with_spin_orbit_eV": 1.01, "least_direct_gap_with_spin_orbit_eV": 1.04}, "structure": {"cell": {"a": 20.664, "b": 4.077, "c": 12.048, "beta": 114.8}, "sites": [["Bi", "4i", 0.09, 0, 0.4664], ["Bi", "4i", 0.1489, 0, 0.9116], ["Bi", "4i", 0.3271, 0, 0.7624], ["Se", "4i", 0.0755, 0, 0.2284], ["Se", "4i", 0.2538, 0, 0.1424], ["Se", "4i", 0.3111, 0, 0.4765], ["Se", "4i", 0.4168, 0, 0.0095], ["Br", "4i", 0.4558, 0, 0.3337]], "relaxed_in": "r²SCAN+rVV10", "starting_structure": "a calculated one from the Materials Project"}, "ground_state": {"method": "r²SCAN+rVV10", "program": "dft", "energy_above_hull_meV_per_atom": 4, "band_gap_eV": 1.29, "band_gap_with_spin_orbit_eV": 0.77, "magnetic_order": "none"}, "notes_on_the_results": {"notes": ["At their nearest, the two edges' k-points lie 0.10 Å⁻¹ apart."]}, "run_times": {"this_property": ["HSE06 single point with band energies (16 atoms, 48 k-points, bands at 6 k-points): 61 s on 32 vCPUs (AMD EPYC).", "HSE06 single point with band energies (16 atoms, 15 k-points, bands at 5 k-points): 37 s on 16 vCPUs (AMD EPYC).", "HSE06+SOC single point with band energies (16 atoms, 15 k-points, bands at 5 k-points): 5.1 min on 32 vCPUs (Intel Xeon).", "Together these used 3.4 vCPU-hours."]}}